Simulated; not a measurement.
{"formula": "ZrRu4Al3", "space_group": "P4/mmm", "property": "relaxed structure and formation energy", "method": {"name": "r²SCAN", "program": "dft", "known_error": "On alloys and other crystals with few anions or none in our tests, it missed measured formation enthalpies by 0.05 eV per atom and volumes by 1.5% on average. Its competing phases and elements may have used one too. Put on one zero, their energies agreed within 0.13 meV per atom in nine of ten, but about one magnetic run in fifty ended in another state."}, "notes": ["A learned potential took the relaxation's first steps, and DFT finished it. No distortion of lower symmetry was looked for, except any that an order of spins or orbitals brings, so the crystal may be unstable against one.", "The hull is built from a list of measured and predicted phases of these elements, in the same method. Most of those were relaxed by a learned potential and then loosely by DFT, which in a few left the potential's cell as it was.", "In our tests the cohesive energies of 22 transition metals missed by 0.4 eV per atom on average, and a compound carries its elements' errors in proportion.", "The states at the Fermi level are averaged over about 0.1 eV.", "A label such as Al1 counts that element's sites, in the structure's order.", "The formation energy is relative to ω-Zr (lower in r²SCAN than its usual form), hcp Ru and fcc Al.", "Our list of phases has no other structure of this formula, so none was compared."], "structure": {"cell": {"a": 4.322, "c": 6.128}, "sites": [["Zr", "1a", 0, 0, 0], ["Ru", "4i", 0, 0.5, 0.263], ["Al", "1b", 0, 0, 0.5], ["Al", "1c", 0.5, 0.5, 0], ["Al", "1d", 0.5, 0.5, 0.5]], "relaxed_in": "r²SCAN", "before_relaxation": {"source": "a calculated one from the Alexandria database", "space_group": "P4/mmm", "cell": {"a": 4.347, "c": 6.192}, "sites": [["Zr", "1a", 0, 0, 0], ["Ru", "4i", 0, 0.5, 0.2645], ["Al", "1b", 0, 0, 0.5], ["Al", "1c", 0.5, 0.5, 0], ["Al", "1d", 0.5, 0.5, 0.5]]}}, "values": {"formation_energy_eV_per_atom": -0.73, "energy_above_hull_meV_per_atom": 0, "cohesive_energy_eV_per_atom": 5.94, "band_gap_eV": 0.0, "states_at_fermi_level_per_eV_per_atom": 0.73, "unenhanced_sommerfeld_coefficient_mJ_per_K2_per_mol_of_atoms": 1.73, "density_g_per_cm3": 8.36, "volume_Å3_per_atom": 14.31, "magnetic_order": "none", "dimensions_of_bonding": 3, "is_polar": false, "nearest_neighbours_Å": {"Ru–Al": 2.6, "Zr–Ru": 2.7}, "neighbours": {"Zr": "8 Ru at 2.70 Å and 6 Al at 3.06 Å", "Ru": "6 Al (4 at 2.60 and 2 at 2.70 Å), 2 Zr at 2.70 Å and 5 Ru (1 at 2.90 and 4 at 3.06 Å)", "Al1": "8 Ru at 2.60 Å, 4 Al at 3.06 Å and 2 Zr at 3.06 Å", "Al2": "8 Ru at 2.70 Å, 4 Zr at 3.06 Å and 2 Al at 3.06 Å", "Al3": "8 Ru at 2.60 Å and 6 Al at 3.06 Å"}, "lowest_mixture_of_other_formulas": [{"formula": "RuAl", "space_group": "Pm-3m", "share_of_atoms": 0.667, "formation_energy_eV_per_atom": -0.712, "structure_is_from": "the Materials Project"}, {"formula": "Zr3Ru4Al", "space_group": "R-3m", "share_of_atoms": 0.333, "formation_energy_eV_per_atom": -0.751, "structure_is_by_analogy": true}], "energy_above_that_mixture_meV_per_atom": -4}, "notes_on_the_results": {"notes": ["The relaxed crystal is itself among the listed phases, one from Alexandria.", "No lower state came from starting with parallel or opposed spins. The first, coarse run had moments, which died in the relaxation."]}, "run_times": {"relaxation_and_ground_state": ["The learned potential PET-MAD, first guess at the structure, which DFT may not use (8 atoms): 11 s on 4 vCPUs (Intel Xeon).", "r²SCAN single point, 11 runs: from 8 s (8 atoms, 256 k-points, light settings) to 20 s (16 atoms, 128 k-points, spin-polarised, light settings) on 4 vCPUs (AMD EPYC), summing to 2.4 min.", "r²SCAN relaxation, 3 runs (8 atoms): from 8 s (768 k-points, 4 steps) to 11 s (360 k-points, spin-polarised, 5 steps) on 16 vCPUs (AMD EPYC), summing to 29 s.", "r²SCAN single point with band energies (8 atoms, 392 k-points, bands at 186 k-points): 12 s on 4 vCPUs (AMD EPYC).", "Together these used 19 vCPU-minutes."]}}